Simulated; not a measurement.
{"formula": "Cs2ZnSn3Se8", "space_group": "P2_12_12_1", "property": "relaxed structure and ground state", "method": {"name": "vdW-DF-cx", "program": "VASP 6.6.1", "in_general": "The crystal is relaxed with density functional theory in VASP, a plane-wave PAW code, using vdW-DF-cx, a nonlocal van der Waals functional, with spin. DFT starts from a learned potential's guess (PET-MAD or PET-OMat) where that lies near the starting structure, and from the starting structure too where the guess goes far. A few collinear magnetic orders are tried wherever a moment survives, and the relaxation keeps the starting symmetry unless such an order lowers it. All this is at 0 K, for perfectly ordered crystals, without zero-point energy, spin–orbit coupling or a Hubbard U. VASP gives the energies, forces and stresses, and our own optimiser moves the atoms and the cell, with the stress corrected for the finite cutoff."}, "values": {"volume_Å3_per_atom": 31.73, "density_g_per_cm3": 4.93, "formation_energy_eV_per_atom": -0.658, "band_gap_eV": 0.96, "least_direct_gap_eV": 0.96, "magnetic_order": "none"}, "structure": {"cell": {"a": 7.792, "b": 12.431, "c": 18.343}, "sites": [["Cs", "4a", 0.2182, 0.1818, 0.1579], ["Cs", "4a", 0.2495, 0.1193, 0.5511], ["Zn", "4a", 0.0139, 0.9995, 0.345], ["Sn", "4a", 0.0004, 0.4884, 0.6504], ["Sn", "4a", 0.2221, 0.4244, 0.9847], ["Sn", "4a", 0.2435, 0.442, 0.3203], ["Se", "4a", 0.0122, 0.126, 0.9571], ["Se", "4a", 0.0168, 0.1261, 0.7426], ["Se", "4a", 0.0393, 0.8882, 0.2329], ["Se", "4a", 0.0467, 0.8732, 0.4487], ["Se", "4a", 0.231, 0.6239, 0.1574], ["Se", "4a", 0.2252, 0.3555, 0.8515], ["Se", "4a", 0.2381, 0.6275, 0.954], ["Se", "4a", 0.245, 0.1363, 0.3516]], "relaxed_in": "vdW-DF-cx", "starting_structure": "a measured one from the Crystallography Open Database", "before_relaxation": {"space_group": "P2_12_12_1", "cell": {"a": 7.815, "b": 12.653, "c": 18.375}, "sites": [["Cs", "4a", 0.2308, 0.1818, 0.1561], ["Cs", "4a", 0.2489, 0.1285, 0.5534], ["Zn", "4a", 0.015, 0.9987, 0.3469], ["Sn", "4a", 0.0018, 0.4866, 0.6508], ["Sn", "4a", 0.2285, 0.4298, 0.9851], ["Sn", "4a", 0.2385, 0.4483, 0.3186], ["Se", "4a", 0.0099, 0.1189, 0.9552], ["Se", "4a", 0.0125, 0.1146, 0.7405], ["Se", "4a", 0.0327, 0.8893, 0.2356], ["Se", "4a", 0.0377, 0.8777, 0.4527], ["Se", "4a", 0.2321, 0.62, 0.1561], ["Se", "4a", 0.2399, 0.357, 0.8555], ["Se", "4a", 0.2422, 0.6245, 0.9492], ["Se", "4a", 0.2482, 0.1313, 0.3517]]}}, "measured": ["Measured at an unlisted temperature: a = 7.815 Å, b = 12.653 Å and c = 18.375 Å (Morris et al., Chemistry of Materials, 2013; COD 4001812). The relaxed volume is 2.2% smaller. In the measured cell, the relaxed fractional coordinates put every atom within 0.16 Å of its measured place."], "notes_on_the_results": {"notes": ["Relaxed Cs₂ZnSn₃Se₈: space group P2_12_12_1, 56 atoms in the primitive cell, 31.73 Å³ per atom, 4.93 g/cm³", "Neighbours: Cs1 has 10 Se at 3.60 to 4.31 Å and 1 Cs at 4.23 Å [1 more Se at 4.62 Å]. Cs2 has 9 Se at 3.62 to 3.99 Å. Zn has 4 Se (1 at 2.46, 2 at 2.48 and 1 at 2.49 Å) [ZnSe₄ tetrahedron, angles 98 to 120°]. Sn1, Sn2 and Sn3 have 4 Se at 2.50 to 2.61 Å [SnSe₄ tetrahedron, angles 96 to 118°]. Se1 and Se7 have 2 Sn at 2.58 to 2.61 Å (83 to 97° apart) and 3 Cs at 3.62 to 4.08 Å. Se2 and Se6 have 2 Sn at 2.57 to 2.61 Å (84 to 95° apart) and 2 Cs at 3.80 to 3.98 Å. Se3 and Se4 have 1 Zn at 2.48 to 2.49 Å, 1 Sn at 2.50 to 2.51 Å (Zn–Se–Sn 96 to 97°) and 3 Cs at 3.71 to 4.31 Å. Se5 has 1 Zn at 2.46 Å, 1 Sn at 2.52 Å (Zn–Se–Sn 107°) and 1 Cs at 3.74 Å. Se8 has 1 Zn at 2.48 Å, 1 Sn at 2.52 Å (Zn–Se–Sn 99°) and 2 Cs at 3.60 and 3.67 Å. The shortest Sn–Sn distance is 3.45 Å and Zn–Sn 3.71 Å.", "DFT ends in this structure both from the starting structure and from a learned potential's guess.", "Formation energy: −0.658 eV per atom, from bcc Cs (space group Im-3m), hcp Zn (space group P6_3/mmc), white Sn (space group I4_1/amd; vdW-DF-cx puts this form 56 meV per atom lower than grey Sn) and trigonal Se (space group P3_121).", "Magnetism: no moments survive from a start with parallel spins.", "Band gap (vdW-DF-cx): 0.96 eV, direct, at Γ."]}, "run_times": {"this_calculation": ["The learned potential PET-MAD, first guess at the structure, which DFT may not use (56 atoms): 26 s on 4 vCPUs (AMD EPYC).", "VASP, vdW-DF-cx single point, 5 runs (56 atoms): from 18 min (12 k-points) to 30 min (16 k-points) on 32 vCPUs, summing to 1.9 h.", "The learned potential PET-OMat, finite-difference Hessian to precondition DFT's relaxation, 4 runs (56 atoms): 17 to 25 s each on 4 vCPUs, summing to 85 s.", "VASP, vdW-DF-cx relaxation, 4 runs (56 atoms): from 23 min (4 k-points, 3 steps) to 59 min (4 k-points, 7 steps) on 32 vCPUs, summing to 2.6 h.", "VASP, vdW-DF-cx single point with band energies (56 atoms, 12 k-points, bands at 43 k-points): 2.3 h on 32 vCPUs (AMD EPYC).", "Together these used 217 vCPU-hours."]}}